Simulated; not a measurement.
{"formula": "K2C2", "space_group": "I4_1/acd", "property": "spin–orbit splittings at the band edges", "method": {"name": "r²SCAN with spin–orbit coupling", "program": "dft", "known_error": "In our tests on 11 semiconductors with no atom heavier than tellurium, r²SCAN's split-off energies were typically 5% under the measured ones (in Carrier and Wei, arXiv:cond-mat/0403409), while its gaps are usually too narrow, and its spin splittings have had only one test against measurement (Sakano et al., arXiv:1205.3005)."}, "notes": ["The bands, and so the gap, were made self-consistent with spin–orbit coupling, with no atom moved.", "The crystal has an inversion, which with time reversal keeps every level twofold, so no band's spins are split.", "Coordinates of k are in the reciprocal axes of the conventional cell.", "The remaining notes are on the crystal's structure and ground state.", "The gap in r²SCAN is typically 20 to 30% too narrow, by our tests."], "values": {"r²SCAN_gap_without_the_coupling_eV": 3.52, "r²SCAN_gap_with_the_coupling_eV": 3.52, "valence_top_at": "Γ", "conduction_bottom_at": "zone-boundary point k = (0, 0, 1)", "valence_spin_splitting_meV": 0, "valence_spin_splitting_coefficient_α_eV_Å": 0, "conduction_spin_splitting_meV": 0, "conduction_spin_splitting_coefficient_α_eV_Å": 0}, "structure": {"origin_choice": 2, "cell": {"a": 7.609, "c": 14.548}, "sites": [["K", "16e", 0.1914, 0, 0.25], ["C", "16f", 0.0584, 0.3084, 0.125]], "relaxed_in": "r²SCAN", "starting_structure": "a calculated one from the Materials Project"}, "ground_state": {"method": "r²SCAN", "program": "dft", "energy_above_hull_meV_per_atom": 164, "magnetic_order": "none"}, "notes_on_the_results": {"notes": ["Without the coupling, the valence edge at Γ has three levels within 41 meV. With it, the second pair of levels there lies 5.7 meV lower than the first, and the third 41 meV lower. The closest fit to one threefold level has a split-off energy of under 1 meV. That doesn't count as a value, since unrelated levels can fit so small an energy by chance.", "Without the coupling, the conduction edge isn't a threefold level that lies clear of the other bands, so it gets no split-off energy."]}, "run_times": {"this_property": ["r²SCAN+SOC single point with band energies (16 atoms, 3×3×3 k-mesh, with a search for the band edges over many further k-points): 8 s on 16 vCPUs (AMD EPYC)."]}}